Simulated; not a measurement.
{"formula": "CsOH", "space_group": "Cmc2_1", "property": "relaxed structure and ground state", "method": {"name": "PBE", "program": "dft", "in_general": "The crystal is relaxed with density functional theory in a plane-wave PAW code, using PBE, a GGA functional, with spin. DFT starts from a learned potential's guess (PET-MAD or PET-OMat) where that lies near the starting structure, and from the starting structure too where the guess goes far. A few collinear magnetic orders are tried wherever a moment survives, and the relaxation keeps the starting symmetry unless such an order lowers it. All this is at 0 K, for perfectly ordered crystals, without zero-point energy, spin–orbit coupling, a Hubbard U or long-range dispersion forces.", "caveats": ["At room temperature it is in Cmcm, with each H in one of two places at random. This is an ordered model of it."]}, "structure": {"cell": {"a": 4.448, "b": 11.758, "c": 4.551}, "sites": [["Cs", "4a", 0, 0.1388, 0], ["O", "4a", 0, 0.399, 0.0447], ["H", "4a", 0, 0.46, 0.8986]], "relaxed_in": "PBE", "starting_structure": "a calculated one from the Materials Project", "before_relaxation": {"space_group": "Cmc2_1", "cell": {"a": 4.322, "b": 11.383, "c": 4.504}, "sites": [["Cs", "4a", 0, 0.1384, 0], ["O", "4a", 0, 0.4083, 0.0287], ["H", "4a", 0, 0.467, 0.8709]]}}, "values": {"volume_Å3_per_atom": 19.84, "density_g_per_cm3": 4.18, "formation_energy_eV_per_atom": -1.276, "band_gap_eV": 3.59, "least_direct_gap_eV": 3.59, "magnetic_order": "none"}, "notes_on_the_results": {"notes": ["Relaxed CsOH: space group Cmc2_1, 6 atoms in the primitive cell, 19.84 Å³ per atom, 4.18 g/cm³", "Neighbours: Cs has 7 O (3 at 3.07, 2 at 3.36 and 2 at 3.60 Å). O has 1 H at 0.98 Å and 7 Cs (3 at 3.07, 2 at 3.36 and 2 at 3.60 Å). H has 1 O at 0.98 Å, and faces 1 O at 2.31 Å (O–H···O 179°). The shortest Cs–Cs distance is 3.98 Å.", "The strongest bonds, judged by their lengths, form a three-dimensional network, which would be layers without the Cs–O bonds of 3.60 Å or more.", "Formation energy: −1.276 eV per atom, from bcc Cs (space group Im-3m), O₂ molecules and H₂ molecules.", "Magnetism: no moments survive from a start with parallel spins.", "Band gap (PBE): 3.59 eV, direct, at Γ."]}, "run_times": {"this_calculation": ["PBE single point, 2 runs (6 atoms): 4 s (96 k-points, spin-polarised) and 5 s (320 k-points) on 4 vCPUs (AMD EPYC).", "PBE relaxation (6 atoms, 96 k-points, 9 steps): 6 s on 4 vCPUs (AMD EPYC).", "PBE single point with band energies, 2 runs (6 atoms, 72 k-points): 3 s (bands at 14 k-points) and 5 s (bands at 104 k-points) on 4 vCPUs (AMD EPYC).", "Together these used 92 vCPU-seconds."]}}